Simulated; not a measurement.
{"formula": "NaCdSb", "space_group": "Pnma", "property": "band gap", "method": {"name": "HSE06, without phonons or spin–orbit coupling, but for the values that name the coupling", "program": "dft"}, "notes": ["The change that spin–orbit coupling makes to the gap is from HSE06 made self-consistent with it.", "In our tests on 16 gaps under 4 eV, HSE06 with the coupling was 0.2 eV narrower than measured on average, and it can be 1 eV narrower in an ionic crystal.", "The remaining notes are on the crystal's structure and ground state.", "A real form can lie above another if it is made at high pressure or temperature. DFT can also misrank two forms, as r²SCAN puts rutile above anatase, and hcp Co above bcc.", "The ground state's two gaps alone don't show whether spin–orbit coupling has inverted the bands."], "caution": "The crystal's structure or ground state is in some doubt; see the notes after the results.", "structure": {"cell": {"a": 7.922, "b": 4.71, "c": 8.49}, "sites": [["Na", "4c", 0.0148, 0.25, 0.1806], ["Cd", "4c", 0.1495, 0.25, 0.5761], ["Sb", "4c", 0.2747, 0.25, 0.8943]], "relaxed_in": "r²SCAN+rVV10", "starting_structure": "a calculated one from the Materials Project"}, "values": {"band_gap_eV": 0.62, "gap_type": "direct", "valence_top_at": "Γ", "conduction_bottom_at": "Γ", "least_direct_gap_eV": 0.62, "band_gap_with_spin_orbit_eV": 0.42, "least_direct_gap_with_spin_orbit_eV": 0.42}, "ground_state": {"method": "r²SCAN+rVV10", "program": "dft", "energy_above_hull_meV_per_atom": 10, "band_gap_eV": 0.4, "band_gap_with_spin_orbit_eV": 0.22, "magnetic_order": "none"}, "notes_on_the_results": {"notes": ["The remaining notes are on the crystal's structure and ground state.", "The crystal lies 10 meV per atom above another structure of this formula, one from our own calculations in space group P6_3mc."], "on_the_method": {"known_error": "In our tests on 27 semiconductors to which it gave under 1 eV, HSE06 missed the measured gap by 0.2 eV on average."}}, "run_times": {"this_property": ["HSE06 single point with band energies, 3 runs (12 atoms): from 17 s (18 k-points, bands at 2 k-points) to 47 s (54 k-points, bands at 3 k-points) on 16 vCPUs (AMD EPYC), summing to 89 s.", "HSE06+SOC single point (12 atoms, 45 k-points): 95 s on 32 vCPUs (AMD EPYC).", "HSE06+SOC single point with band energies (12 atoms, 45 k-points, bands at 7 k-points): 3.6 min on 32 vCPUs (AMD EPYC).", "Together these used 3.2 vCPU-hours."]}}